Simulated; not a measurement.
{"material": "amorphous SiO₂/largely crystalline HfO₂ with an oxide layer of 75% Ge and 25% Ba", "family": "dipole layers between amorphous silica and largely crystalline hafnia", "design": {"dopant": "Ba", "codopant": "Ge", "share": 75}, "added_cations_1e14_per_cm2": {"Ba": 1.81, "Ge": 5.44}, "method": "Learned potentials made this structure. NEP89 quenched the two films, and PET-MAD relaxed them, and then, with every mass set to 25 u, melted the middle of the stack at 5000 K, held it at 3200 K for 4.5 ps, cooled it to 1400 K in 9 ps and then to 100 K, and relaxed it. r²SCAN at 500 eV (PAW, Γ point, dipole correction) then relaxed it for up to 12 steps, towards 0.12 eV/Å. Atoms tagged 0 stayed where the potentials put them, and those tagged 2 moved as one body. The undoped stacks' and crystalline oxides' values were calculated beforehand in the DFT code, with the same PAW files. A threshold shift is the vacuum step of a blank, which is the same stack with a layer of HfO₂, less this stack's.", "check_against_measurements": "This method missed its check: for six elements, differences between mean shifts were 0.32 V off, where 0.25 was allowed and predicting no change gives 0.44. That supports a large change's direction, and not its size. The other quantities are unchecked. No measured shift was compared for Ba. No measured shift was compared for Ge.", "limits": "There is no silicon channel, gate metal or fixed charge, and the layer was put at the interface by hand. The potentials have no explicit long-range electrostatics. PET-MAD's energies favour large dipoles more than r²SCAN's do, so it probably exaggerates differences between layers. The slab's free faces can set its gap. The melt's height is fixed by an assumed volume for each oxide, which the added thickness mostly repeats.", "note": "This is one small glass. Its step scatters from glass to glass by 0.6 to 1.2 V, depending on the layer, so only the mean of many is a prediction. A state's shares are as the DFT code divides it among the atoms, and another division would give other shares.", "zero_of_the_shifts": "The blank only adds HfO₂ to HfO₂, which should shift nothing, yet its vacuum step lies 0.26 ± 0.05 V from that of the stack with no layer, for an unknown cause. So the zero of these shifts is unsure by about that much, and those from the blank were mostly more negative than the measured ones.", "threshold_shift_of_all_cells_V": {"mean": -0.513, "standard_error": 0.077, "cells": 126, "mean_from_the_stack_with_no_layer": -0.243}, "r2SCAN": {"vacuum_step_hafnia_less_silica_eV": -0.597, "slab_gap_eV": 3.777, "highest_filled_state_shares": {"O": 0.94, "Si": 0.0, "Hf": 0.05, "Ge": 0.01, "Ba": 0.0}, "lowest_empty_state_shares": {"O": 0.62, "Si": 0.1, "Hf": 0.07, "Ge": 0.19, "Ba": 0.01}, "threshold_shift_V": -0.41, "largest_force_left_eV_per_angstrom": 0.068, "dopants": {"Ba": {"effective_coordination_number": 6.75, "oxygen_bond_angstrom": 2.691, "share_of_its_oxygens_on_Si": 0.23, "share_of_its_oxygens_on_Hf": 0.54}, "Ge": {"effective_coordination_number": 3.93, "oxygen_bond_angstrom": 1.75, "share_of_its_oxygens_on_Si": 0.33, "share_of_its_oxygens_on_Hf": 0.43}}, "Si_O_Si_bridges": 43, "oxygens_on_one_Si": 10, "O_O_bonds": 0}, "structure_from_the_learned_potentials": {"cell_angstrom": [10.5, 10.5, 29.0], "elements": "O Si O Si O O O O O O Si O Si O O O O Si O Si O O O Si O O Si O O O O Si Si Si O O Si O Si O O O O O O O Si Si Si O Si O Si Si O Si O O O O Si O Si Si O O O O O O Si O O Hf O O Hf Hf Hf Hf O Hf O O Hf O Hf Hf Hf Hf O Hf O O O Hf O O Hf Hf O O O O O O O O O O O Hf Hf O O O O O Hf O Hf Hf O Hf Hf O O O Hf O O O O O O O Hf O O O O O O O O Ge Ge Ge O O Ge O O O Ge O O Ba O O O O Ba O Ge O", "tags": "0111001110100100101001000110011000001110001100011101000001111011111110112112122221121222211112211221122221221212112122212112111222211211111212111111111111111111111111", "positions_angstrom": [[3.092, 1.121, 7.515], [0.343, 8.496, 11.479], [5.365, 5.763, 9.714], [5.753, 8.963, 10.687], [2.183, 6.984, 5.724], [3.866, 6.94, 7.765], [1.587, 2.418, 9.206], [10.448, 7.428, 10.305], [3.119, 0.708, 11.802], [9.058, 6.115, 8.433], [2.855, 9.918, 10.851], [5.565, 9.463, 7.357], [1.804, 0.98, 8.481], [6.981, 5.501, 11.898], [3.583, 2.873, 5.701], [0.832, 9.074, 6.363], [9.099, 1.331, 9.759], [8.568, 6.41, 6.923], [1.965, 10.322, 9.56], [7.041, 9.083, 7.918], [3.903, 4.361, 7.998], [10.342, 7.738, 12.831], [1.005, 6.893, 8.036], [4.42, 4.039, 6.484], [9.868, 6.897, 6.034], [5.672, 7.625, 11.558], [2.534, 2.73, 15.565], [9.535, 0.22, 5.354], [8.294, 2.97, 7.984], [0.224, 2.27, 11.44], [4.257, 9.363, 10.248], [8.001, 0.454, 5.887], [0.483, 0.132, 6.089], [3.167, 1.306, 5.91], [6.786, 10.088, 5.149], [8.024, 4.979, 6.3], [2.798, 5.262, 11.501], [7.532, 3.625, 13.586], [8.132, 4.441, 12.297], [7.524, 7.674, 7.165], [7.779, 2.079, 5.709], [0.487, 0.898, 7.536], [6.86, 8.886, 9.505], [9.52, 5.214, 12.724], [7.997, 10.326, 7.416], [5.934, 3.531, 6.691], [3.774, 6.914, 6.12], [8.09, 2.594, 9.573], [1.054, 3.3, 10.429], [1.956, 8.766, 11.555], [7.532, 3.424, 6.632], [4.298, 5.412, 12.091], [3.947, 5.738, 8.871], [5.308, 9.598, 5.76], [4.627, 8.132, 5.409], [0.841, 7.464, 6.512], [4.285, 0.281, 5.342], [8.348, 3.646, 10.839], [6.607, 1.974, 10.02], [10.17, 9.993, 11.382], [9.66, 1.032, 11.254], [4.343, 5.45, 5.656], [0.019, 6.234, 9.184], [5.594, 6.03, 11.316], [0.36, 4.717, 9.826], [1.654, 5.961, 12.36], [2.347, 3.727, 11.314], [2.813, 5.931, 10.001], [8.349, 1.178, 12.261], [1.712, 0.873, 5.278], [0.281, 6.19, 13.165], [9.092, 3.757, 15.69], [3.778, 3.14, 21.844], [6.569, 8.478, 18.605], [2.784, 9.9, 18.193], [8.979, 8.386, 23.798], [1.344, 8.344, 18.388], [10.276, 3.135, 23.427], [2.364, 8.388, 22.326], [5.028, 3.136, 23.428], [6.499, 10.136, 22.036], [6.816, 1.538, 18.169], [7.78, 8.562, 20.175], [9.028, 6.635, 21.841], [9.336, 10.217, 19.783], [8.978, 1.388, 23.798], [10.275, 6.635, 23.426], [10.277, 10.135, 23.427], [7.613, 1.386, 22.323], [1.962, 6.16, 16.283], [0.054, 9.968, 17.954], [3.848, 3.302, 19.811], [8.987, 8.943, 15.472], [9.028, 10.134, 21.841], [3.73, 8.388, 23.802], [6.691, 4.863, 18.469], [9.281, 1.13, 16.05], [3.729, 4.892, 23.803], [2.363, 4.889, 22.327], [3.89, 6.59, 19.695], [4.047, 10.382, 14.319], [0.92, 4.886, 23.849], [3.729, 1.389, 23.801], [8.979, 4.887, 23.799], [1.25, 6.638, 22.038], [3.694, 6.609, 15.418], [9.029, 3.136, 21.84], [6.172, 8.385, 23.847], [5.091, 8.261, 19.894], [6.501, 3.135, 22.038], [2.674, 4.857, 20.176], [5.027, 10.135, 23.428], [3.264, 9.939, 16.22], [10.367, 8.324, 19.864], [6.171, 1.385, 23.849], [2.535, 4.194, 16.285], [1.25, 3.136, 22.039], [1.25, 10.138, 22.038], [7.614, 4.886, 22.323], [7.811, 1.28, 20.029], [2.362, 1.387, 22.327], [9.392, 6.501, 19.7], [0.257, 6.76, 17.632], [7.613, 8.386, 22.324], [3.906, 10.064, 19.773], [5.46, 6.67, 17.83], [5.387, 2.876, 18.55], [3.778, 10.137, 21.843], [5.026, 6.635, 23.427], [6.499, 6.635, 22.036], [3.779, 6.639, 21.843], [7.851, 4.941, 20.183], [3.3, 2.68, 14.085], [0.921, 8.386, 23.851], [3.072, 1.46, 16.419], [10.396, 1.311, 20.114], [9.544, 3.097, 19.665], [5.159, 5.002, 19.803], [10.413, 4.873, 19.861], [0.921, 1.385, 23.851], [2.768, 6.786, 18.093], [6.171, 4.885, 23.849], [2.572, 8.354, 20.197], [3.113, 1.447, 20.139], [6.739, 1.862, 16.042], [9.377, 10.03, 16.686], [6.682, 1.275, 11.632], [10.219, 2.587, 16.354], [8.004, 3.222, 18.258], [1.876, 8.52, 16.24], [3.92, 1.271, 13.275], [7.974, 10.062, 17.904], [6.636, 4.672, 16.33], [6.487, 7.379, 15.062], [7.377, 3.378, 15.4], [5.547, 1.859, 12.804], [5.019, 8.952, 16.641], [8.752, 6.438, 15.775], [7.888, 6.697, 18.284], [6.311, 10.061, 11.737], [0.976, 2.426, 15.17], [5.606, 10.49, 18.791], [6.789, 9.869, 14.47], [0.189, 2.896, 17.958], [5.151, 7.186, 16.102], [0.628, 6.026, 14.722]]}, "structure_after_r2SCAN": {"cell_angstrom": [10.5, 10.5, 29.0], "elements": "O Si O Si O O O O O O Si O Si O O O O Si O Si O O O Si O O Si O O O O Si Si Si O O Si O Si O O O O O O O Si Si Si O Si O Si Si O Si O O O O Si O Si Si O O O O O O Si O O Hf O O Hf Hf Hf Hf O Hf O O Hf O Hf Hf Hf Hf O Hf O O O Hf O O Hf Hf O O O O O O O O O O O Hf Hf O O O O O Hf O Hf Hf O Hf Hf O O O Hf O O O O O O O Hf O O O O O O O O Ge Ge Ge O O Ge O O O Ge O O Ba O O O O Ba O Ge O", "tags": "0111001110100100101001000110011000001110001100011101000001111011111110112112122221121222211112211221122221221212112122212112111222211211111212111111111111111111111111", "positions_angstrom": [[3.092, 1.121, 7.515], [0.375, 8.49, 11.473], [5.385, 5.782, 9.663], [5.739, 8.962, 10.662], [2.183, 6.984, 5.724], [3.866, 6.94, 7.765], [1.597, 2.413, 9.202], [10.466, 7.429, 10.296], [3.108, 0.774, 11.65], [9.058, 6.115, 8.433], [2.859, 9.922, 10.792], [5.565, 9.463, 7.357], [1.804, 0.98, 8.481], [7.086, 5.585, 11.737], [3.583, 2.873, 5.701], [0.832, 9.074, 6.363], [9.13, 1.297, 9.733], [8.568, 6.41, 6.923], [1.941, 10.278, 9.507], [7.041, 9.083, 7.918], [3.903, 4.361, 7.998], [10.399, 7.705, 12.813], [1.005, 6.893, 8.036], [4.42, 4.039, 6.484], [9.868, 6.897, 6.034], [5.627, 7.63, 11.532], [2.558, 2.796, 15.356], [9.535, 0.22, 5.354], [8.294, 2.97, 7.984], [0.231, 2.265, 11.421], [4.257, 9.365, 10.188], [8.001, 0.454, 5.887], [0.483, 0.132, 6.089], [3.167, 1.306, 5.91], [6.786, 10.088, 5.149], [8.024, 4.979, 6.3], [2.863, 5.227, 11.494], [7.492, 3.656, 13.387], [8.178, 4.474, 12.163], [7.524, 7.674, 7.165], [7.779, 2.079, 5.709], [0.487, 0.898, 7.536], [6.865, 8.871, 9.497], [9.585, 5.196, 12.596], [7.997, 10.326, 7.416], [5.934, 3.531, 6.691], [3.774, 6.914, 6.12], [8.116, 2.554, 9.537], [1.066, 3.299, 10.422], [1.983, 8.781, 11.541], [7.532, 3.424, 6.632], [4.382, 5.347, 12.041], [3.947, 5.738, 8.871], [5.308, 9.598, 5.76], [4.627, 8.132, 5.409], [0.841, 7.464, 6.512], [4.285, 0.281, 5.342], [8.385, 3.64, 10.745], [6.633, 1.943, 9.942], [10.186, 9.98, 11.384], [9.68, 1.017, 11.237], [4.343, 5.45, 5.656], [0.02, 6.232, 9.182], [5.636, 6.039, 11.261], [0.384, 4.718, 9.808], [1.74, 5.962, 12.343], [2.369, 3.71, 11.295], [2.834, 5.923, 10.008], [8.35, 1.167, 12.214], [1.712, 0.873, 5.278], [0.336, 6.148, 13.097], [9.084, 3.825, 15.416], [3.896, 3.214, 21.566], [6.654, 8.543, 18.357], [2.846, 9.934, 17.927], [9.097, 8.46, 23.521], [1.402, 8.403, 18.178], [10.394, 3.209, 23.149], [2.482, 8.462, 22.048], [5.146, 3.21, 23.15], [6.617, 10.21, 21.758], [6.88, 1.597, 17.935], [7.876, 8.659, 19.89], [9.146, 6.709, 21.563], [9.43, 10.297, 19.513], [9.097, 1.462, 23.52], [10.394, 6.709, 23.148], [10.395, 10.209, 23.15], [7.731, 1.46, 22.045], [2.034, 6.146, 16.131], [0.123, 10.013, 17.677], [3.903, 3.368, 19.53], [9.035, 8.993, 15.214], [9.146, 10.208, 21.563], [3.848, 8.462, 23.524], [6.753, 4.914, 18.229], [9.425, 1.173, 15.694], [3.847, 4.966, 23.525], [2.481, 4.963, 22.049], [3.997, 6.656, 19.441], [4.049, 10.407, 14.089], [1.038, 4.96, 23.571], [3.847, 1.463, 23.523], [9.097, 4.961, 23.522], [1.369, 6.712, 21.76], [3.725, 6.585, 15.198], [9.148, 3.21, 21.562], [6.29, 8.459, 23.569], [5.185, 8.335, 19.639], [6.619, 3.209, 21.76], [2.767, 4.939, 19.904], [5.145, 10.209, 23.15], [3.229, 9.934, 15.956], [10.463, 8.418, 19.65], [6.29, 1.459, 23.572], [2.662, 4.202, 16.173], [1.368, 3.21, 21.762], [1.368, 10.212, 21.761], [7.732, 4.96, 22.045], [7.895, 1.35, 19.766], [2.481, 1.461, 22.049], [9.516, 6.561, 19.404], [0.267, 6.799, 17.521], [7.731, 8.46, 22.046], [3.982, 10.129, 19.498], [5.497, 6.725, 17.598], [5.452, 2.927, 18.304], [3.896, 10.211, 21.565], [5.145, 6.709, 23.149], [6.618, 6.709, 21.758], [3.897, 6.713, 21.565], [7.971, 4.987, 19.896], [3.386, 2.773, 13.918], [1.039, 8.46, 23.573], [2.959, 1.444, 16.146], [10.484, 1.394, 19.799], [9.613, 3.183, 19.389], [5.245, 5.051, 19.567], [10.517, 4.926, 19.632], [1.039, 1.459, 23.573], [2.815, 6.838, 17.876], [6.29, 4.959, 23.571], [2.674, 8.426, 19.932], [3.195, 1.506, 19.868], [6.789, 1.894, 15.817], [9.456, 10.1, 16.401], [6.699, 1.274, 11.561], [10.253, 2.686, 16.046], [8.06, 3.281, 17.981], [1.871, 8.497, 16.004], [3.928, 1.336, 13.113], [8.041, 10.153, 17.6], [6.632, 4.722, 16.104], [6.518, 7.405, 14.846], [7.376, 3.43, 15.188], [5.553, 1.915, 12.671], [4.996, 8.977, 16.353], [8.777, 6.507, 15.586], [7.932, 6.761, 18.042], [6.296, 10.072, 11.691], [1.012, 2.671, 14.852], [5.671, 10.538, 18.502], [6.783, 9.927, 14.375], [0.221, 3.014, 17.646], [5.172, 7.21, 15.87], [0.642, 5.942, 14.65]]}, "run_times": ["melt and quench of 2 cells with the learned potential PET-MAD, 64 runs (166 atoms): 2,185 to 6,612 s each on 4 vCPUs (AMD EPYC, Intel Xeon).", "r²SCAN relaxation, 128 runs (166 atoms): 106 to 1,053 s each on 16 vCPUs (AMD EPYC, Intel Xeon).", "HSE06 single point, 4 runs (166 atoms): 388 to 528 s each on 16 vCPUs (AMD EPYC)."]}